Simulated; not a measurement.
{"subject": "A step of wet etching: the Zr–O bond of Zr(OH)₃–OZr(OH)₃, attacked in water by water, with 6 further water molecules", "context": "The cluster is a free molecule that stands for one site of ZrO₂, with no lattice to hold it. A metal starts with at most four neighbours here, fewer than it has in many solids, and so may react far more easily than its film. Its levels include its uptake of water, which is taken to be fast, so they aren't like for like with a nonmetal's. It can take up only the case's own few waters, which it shares with any second metal, so it may still have too few. The etchant is met in rinses and every aqueous bath. Clusters and etchants are crossed systematically, so this needn't be a workable etch, and one step's rate isn't a film's etch rate.", "cluster_smiles": "[OH][Zr]([OH])([OH])[O:2][Zr:1]([OH])([OH])[OH]", "etchant_smiles": "[OH2:3]", "numbered_atoms": "1 is the centre, 2 leaves it, and 3 or an atom like it attacks. Protons on N, O, S and halogens are free to move, so the names are of the starting forms.", "total_charge": 0, "method": {"search": "A learned potential (OrbMol-v2), with a correction for the solvent that we fitted to DFT, searched at random for the complexes, intermediates and saddles, with protons passing directly or by way of the other molecules. It kept only paths on which the named etchant breaks the named bond, though a water may bind the centre too, and which leave the cluster's other bonds whole. So an attack by another of the molecules, on another bond or on a capping group may be faster. It also left out structures with a further bridge to a metal, which can be much lower. Most of that search ran on a quicker network that we taught to copy the potential, which then refined the lowest. A second search tried more of the waters on each metal, and other ways of sharing them and their protons, at the minima and saddles of the likelier paths, and a third did so again at those that then seemed to decide the barrier. DFT converged those that seemed clearly lower, and ωB97M-V chose among them. B3LYP-D4 binds each of a metal's ligands about 10 kJ/mol more weakly than ωB97M-V. That, and its liking for H₃O⁺, were then allowed for in choosing those forms, the paths and the side wells. All structures are closed shells, so no path by way of radicals, or of the solid's own electrons and holes, was searched.", "structures_and_vibrations": "B3LYP-D4 in PySCF, in a C-PCM continuum of water with SMD's radii (but at least 2 Å for metals), then converged the lowest candidates, followed each saddle downhill to both its ends by relaxations in short steps, and gave the vibrations, by differences of its forces. Its basis is def2-SVP on H to F, and def2-TZVP on heavier atoms without the main groups' f functions, with diffuse functions on N, chalcogens and halogens. Every structure, vibration and energy here is from DFT or beyond. ", "energies": "Final energies are single points by PySCF, in the def2-TZVPD basis with density fitting, in SMD's continuum of water at 25 °C, with SMD18's radii for Br and I and at least 2 Å for each metal. Elements past Kr have def2's scalar-relativistic core potentials, and there is no other relativity, no spin–orbit coupling and no counterpoise correction. The second continuum is C-PCM, with 1.2 times the van der Waals radii (1.32 Å for H, and at least 2.4 Å for metals) and no surface tensions. The values in a vacuum are on the same structures. There most ions with two or more negative charges don't bind their last electrons, which only the basis holds in. CCSD(T) is a composite estimate of its basis limit in a vacuum, with ωB97M-V's solvation energy added: Hartree–Fock in quadruple zeta, MP2's correlation extrapolated from triple and quadruple zeta (both by PySCF), and Psi4's DLPNO-CCSD(T) less its local MP2 in triple zeta, with its normal cut-offs, but for a tight one on pairs and looser ones on triples. The bases are jun-cc-pV(n+d)Z for H, B to F and Al to Cl, cc-pwCVnZ for the d block, and aug-cc-pwCVnZ less its highest diffuse shell for the heavier p block, with core potentials from Cu on. The d block's outer cores and the heavier p block's d shells are correlated, and other cores are frozen. On 14 small reactions of ours, the local approximation was 0.014 eV (0.6% of their mean size) from canonical CCSD(T) on average, and at most 0.04 eV (3%), and bound every complex a little too weakly.", "charges_and_bond_orders": "Charges, Wiberg's bond orders (both in intrinsic atomic orbitals) and frontier levels are ωB97M-V's in SMD. Atoms are numbered by their lines in that point's own structure, and angles are in degrees.", "free_energies": "A free energy adds to each method's energy the zero-point and thermal terms of a rigid rotor and harmonic oscillator, with Grimme's free-rotor entropy for soft modes, at 1 mol/L. Each state is the lowest arrangement that was found for it, with no symmetry number or entropy of conformers, so values are for one bond. Changes of conformer and of hydrogen bonds, the moves of protons away from an intermediate's centre or within the reactants' and products' complexes, and a metal's uptake of water are all taken to be fast.", "barriers_and_rates": "The barrier is the largest rise in free energy along the path, from the separate reactants, their complex, or any intermediate that is reached before that rise's top. B3LYP-D4, with estimated thermal terms, judges which minima off the path are so reached. But where such a minimum seemed deep enough to raise the barrier, and its way in lay within about 30 kJ/mol of that top, ωB97M-V at 25 °C settles it for all methods. Every method's barrier is along the path that is lowest by ωB97M-V, which needn't be its own lowest. Rates are Eyring's, with no tunnelling or recrossing. The continuum is that of pure water at 25 °C at every temperature, which is a rough stand-in for a hot or concentrated bath, and its own entropy is counted in the energy. Bringing molecules together costs a gas's entropy here, so a barrier from the separate reactants probably grows too fast with temperature, by roughly 15 kJ/mol in 100 K, and these rates give no reliable activation energy."}, "known_errors": "These calculations missed their check against measurements, in every method. On 31 measured rates of molecules in water, ωB97M-V's barriers are 13 kJ/mol (17%) off on average, which is over a hundredfold in rate. It orders 49 of 53 clearly different pairs of molecules' rates rightly, but its differences are about as far off as the measured ones are large. Against 19 etch rates of Si, Ge and their compounds, each taken as one site's barrier, it's 27 kJ/mol (30%) off, and orders only 16 of 21 clear pairs rightly, so it doesn't predict selectivities. Its 22 activation energies are 30 kJ/mol (51%) too low on average. No molecule tested an oxidation, fluoride's attack on Si, or any bond of Si or Ge but Si–O, and nothing tested HfO₂, ZrO₂, a low-k film or any III–V compound but AlN. For metals, ωB97M-V's barriers are 15 kJ/mol (29%) too low on average for eight exchanges on dissolved Al and Ga. Against nine etch rates of metals' oxides they are 44 (54%) too low, and order only 8 of 14 clear pairs rightly. In our own tests, three new searches in place of the one, with an earlier and less thorough way of following them up, moved 102 barriers by 4 kJ/mol (6%) on average, 13 of them by over 10, and by at most 26. Converging and vibrating the structures again in a triple-zeta basis on every atom moved 21 smaller cases' barriers by 1.2 kJ/mol (1.4%) on average, and by at most 4. The forces leave out the grid's response. Adding it, on a finer grid, moved 34 structures' free energies by 0.3 kJ/mol on average (0.4% of a typical barrier), and by at most 3.", "separate_reactants": {"about": "The zero of every level is the cluster alone at 1 mol/L, and the etchant together with its waters at 7.9 mol/L, which is pure water's 55.3 shared among such clusters, each in the continuum. Its metal has taken up no more water there, so the other levels include any that it then binds.", "cluster": {"centre": "Zr6", "centre's_charge": 1.84, "centre's_neighbours": [{"atoms": "Zr6–O5", "group": "O(Zr), which leaves", "length_ang": 1.965, "bond_order": 0.93, "charge": -0.84, "hydrogen_bonds_accepted": 0}, {"atoms": "Zr6–O7", "group": "OH", "length_ang": 2.01, "bond_order": 0.8, "charge": -0.86, "hydrogen_bonds_accepted": 1, "angle_from_the_leaving_atom": 103}, {"atoms": "Zr6–O8", "group": "OH", "length_ang": 1.994, "bond_order": 0.86, "charge": -0.87, "hydrogen_bonds_accepted": 0, "angle_from_the_leaving_atom": 111}, {"atoms": "Zr6–O9", "group": "OH", "length_ang": 1.986, "bond_order": 0.89, "charge": -0.86, "hydrogen_bonds_accepted": 0, "angle_from_the_leaving_atom": 114}], "highest_filled_eV": -10.892, "lowest_empty_eV": 0.507}, "etchant_with_its_waters": {"molecules": "7 H₂O", "highest_filled_eV": -11.264}}, "mechanism": "hydrolysis, in which the metal's uptake of water isn't counted as a step of its own", "lowest_path_found": [{"point": "the reactants' complex", "molecules": "Zr₂H₁₄O₁₁ + 3 H₂O", "free_energy_at_25_C_kJ_per_mol": {"ωB97M-V": -101.1, "PBE0-D3(BJ)": -74.2, "r²SCAN-D4": -96.7, "LC-ωPBE-D3(BJ)": -100.2, "ωB97M-V in C-PCM": -149.0}, "energy_without_thermal_terms_by_ωB97M-V_kJ_per_mol": -168.2, "centre": "Zr6", "centre's_charge": 1.73, "centre's_neighbours": [{"atoms": "Zr6–O5", "group": "OH(Zr), which leaves", "length_ang": 2.213, "bond_order": 0.41, "charge": -0.83, "hydrogen_bonds_accepted": 0}, {"atoms": "Zr6–O7", "group": "OH", "length_ang": 2.097, "bond_order": 0.61, "charge": -0.85, "hydrogen_bonds_accepted": 1, "angle_from_the_leaving_atom": 88}, {"atoms": "Zr6–O8", "group": "OH", "length_ang": 2.056, "bond_order": 0.72, "charge": -0.87, "hydrogen_bonds_accepted": 1, "angle_from_the_leaving_atom": 90}, {"atoms": "Zr6–O9", "group": "OH", "length_ang": 2.049, "bond_order": 0.73, "charge": -0.85, "hydrogen_bonds_accepted": 1, "angle_from_the_leaving_atom": 85}, {"atoms": "Zr6–O14", "group": "OH", "length_ang": 2.036, "bond_order": 0.81, "charge": -0.89, "hydrogen_bonds_accepted": 0, "angle_from_the_leaving_atom": 175}, {"atoms": "Zr6–O15", "group": "OH₂", "length_ang": 2.338, "bond_order": 0.29, "charge": -0.73, "hydrogen_bonds_accepted": 0, "angle_from_the_leaving_atom": 82}]}, {"point": "saddle 1", "what": "Between the two ends of its descents, Zr6–O5 breaks.", "unstable_mode_per_cm": "67i", "that_mode_mostly_changes": ["O5–Zr6"], "free_energy_at_25_C_kJ_per_mol": {"ωB97M-V": -54.9, "PBE0-D3(BJ)": -37.9, "r²SCAN-D4": -58.8, "LC-ωPBE-D3(BJ)": -57.4, "ωB97M-V in C-PCM": -89.9}, "energy_without_thermal_terms_by_ωB97M-V_kJ_per_mol": -122.5, "centre": "Zr6", "centre's_charge": 1.79, "centre's_neighbours": [{"atoms": "Zr6–O5", "group": "OH₂(Zr), which leaves", "length_ang": 3.191, "bond_order": 0.05, "charge": -0.72, "hydrogen_bonds_accepted": 0}, {"atoms": "Zr6–O7", "group": "OH", "length_ang": 2.092, "bond_order": 0.62, "charge": -0.85, "hydrogen_bonds_accepted": 1, "angle_from_the_leaving_atom": 70}, {"atoms": "Zr6–O8", "group": "OH", "length_ang": 1.986, "bond_order": 0.91, "charge": -0.84, "hydrogen_bonds_accepted": 0, "angle_from_the_leaving_atom": 173}, {"atoms": "Zr6–O9", "group": "OH", "length_ang": 2.087, "bond_order": 0.63, "charge": -0.85, "hydrogen_bonds_accepted": 1, "angle_from_the_leaving_atom": 71}, {"atoms": "Zr6–O14", "group": "OH", "length_ang": 2.081, "bond_order": 0.66, "charge": -0.87, "hydrogen_bonds_accepted": 1, "angle_from_the_leaving_atom": 81}, {"atoms": "Zr6–O15", "group": "OH", "length_ang": 2.09, "bond_order": 0.64, "charge": -0.89, "hydrogen_bonds_accepted": 1, "angle_from_the_leaving_atom": 83}]}, {"point": "the products' complex", "molecules": "2 ZrH₈O₆ + 2 H₂O", "free_energy_at_25_C_kJ_per_mol": {"ωB97M-V": -73.6, "PBE0-D3(BJ)": -45.7, "r²SCAN-D4": -71.2, "LC-ωPBE-D3(BJ)": -70.9, "ωB97M-V in C-PCM": -117.2}, "energy_without_thermal_terms_by_ωB97M-V_kJ_per_mol": -139.0, "centre": "Zr6", "centre's_charge": 1.73, "centre's_neighbours": [{"atoms": "Zr6–O5", "group": "OH(Zr), which leaves", "length_ang": 6.215, "bond_order": 0, "charge": -0.86, "hydrogen_bonds_accepted": 1}, {"atoms": "Zr6–O7", "group": "OH", "length_ang": 2.06, "bond_order": 0.69, "charge": -0.84, "hydrogen_bonds_accepted": 1}, {"atoms": "Zr6–O8", "group": "OH", "length_ang": 2.023, "bond_order": 0.83, "charge": -0.88, "hydrogen_bonds_accepted": 0}, {"atoms": "Zr6–O9", "group": "OH", "length_ang": 2.018, "bond_order": 0.83, "charge": -0.87, "hydrogen_bonds_accepted": 0}, {"atoms": "Zr6–O11", "group": "OH₂", "length_ang": 2.299, "bond_order": 0.32, "charge": -0.75, "hydrogen_bonds_accepted": 0}, {"atoms": "Zr6–O14", "group": "OH₂", "length_ang": 2.324, "bond_order": 0.31, "charge": -0.72, "hydrogen_bonds_accepted": 0}, {"atoms": "Zr6–O15", "group": "OH", "length_ang": 2.082, "bond_order": 0.64, "charge": -0.86, "hydrogen_bonds_accepted": 1}]}], "barrier": {"at_25_C_kJ_per_mol": {"ωB97M-V": 46.2, "PBE0-D3(BJ)": 36.4, "r²SCAN-D4": 37.9, "LC-ωPBE-D3(BJ)": 42.8, "ωB97M-V in C-PCM": 59.1}, "range_over_the_methods_kJ_per_mol": 22.7, "that_range_as_percent_of_ωB97M-V's_barrier": 49, "by_ωB97M-V_it_runs": "from the reactants' complex to saddle 1", "its_parts_by_ωB97M-V_kJ_per_mol": {"energy_in_a_vacuum": 40.9, "the_continuum": 4.8, "zero_point_energy": -4.3, "thermal_enthalpy": -2.7, "minus_T_times_entropy": 7.6}, "the_same_rise_by_the_structures'_B3LYP-D4_kJ_per_mol": 43.2}, "rates": [{"celsius": 25, "barrier_by_ωB97M-V_kJ_per_mol": 46.2, "log10_of_the_rate_per_second_in_pure_water": {"ωB97M-V": 4.7, "PBE0-D3(BJ)": 6.4, "r²SCAN-D4": 6.2, "LC-ωPBE-D3(BJ)": 5.3, "ωB97M-V in C-PCM": 2.4}}, {"celsius": 80, "barrier_by_ωB97M-V_kJ_per_mol": 47.6, "log10_of_the_rate_per_second_in_pure_water": {"ωB97M-V": 5.8, "PBE0-D3(BJ)": 7.3, "r²SCAN-D4": 7.1, "LC-ωPBE-D3(BJ)": 6.3, "ωB97M-V in C-PCM": 3.9}}, {"celsius": 160, "barrier_by_ωB97M-V_kJ_per_mol": 49.7, "log10_of_the_rate_per_second_in_pure_water": {"ωB97M-V": 7.0, "PBE0-D3(BJ)": 8.2, "r²SCAN-D4": 8.0, "LC-ωPBE-D3(BJ)": 7.4, "ωB97M-V in C-PCM": 5.4}}], "net_reaction": {"about": "That bond's reaction with the neutral reagent, between separate molecules in the continuum with no explicit water, each at 1 mol/L but for water, which is pure. Against eight measured equilibria, ωB97M-V's net reactions are 28 kJ/mol (109%) too favourable for the four in which HF replaces a borate's OH, and 6 (47%) off on average for the rest.", "smiles": "O + [OH][Zr]([OH])([OH])[O][Zr]([OH])([OH])[OH] >> [OH][Zr]([OH])([OH])[OH] + [OH][Zr]([OH])([OH])[OH]", "free_energy_at_25_C_kJ_per_mol": {"ωB97M-V": 3.5, "PBE0-D3(BJ)": 7.0, "r²SCAN-D4": 6.9, "LC-ωPBE-D3(BJ)": 4.0, "CCSD(T)": 14.0, "ωB97M-V in C-PCM": -0.5}, "energy_without_thermal_terms_by_ωB97M-V_kJ_per_mol": 39.0}, "starts_in_the_search": 11998, "series": ["M(OH)₃–OM(OH)₃, in which what changes is the element M", "Zr(OH)₃–OZr(OH)₃ with each etchant"], "structures_ang": {"the separate cluster": ["O -2.193 0.197 0.410", "Zr -0.830 1.626 0.613", "O -0.705 2.315 2.484", "O -1.152 3.175 -0.607", "O 0.803 0.642 0.095", "Zr 1.154 -1.198 -0.498", "O -0.678 -2.026 -0.481", "O 2.355 -2.143 0.782", "O 2.017 -1.304 -2.283", "H -1.859 -0.671 0.086", "H -0.730 1.782 3.292", "H -1.416 3.128 -1.537", "H -1.011 -2.685 -1.108", "H 2.250 -2.194 1.743", "H 1.997 -0.644 -2.992"], "the reactants' complex": ["O 1.964 2.726 2.012", "Zr 0.719 1.459 1.129", "O -0.415 2.664 -0.071", "O 2.192 1.435 -0.629", "O -0.105 -0.265 0.194", "Zr -0.636 -0.864 -1.870", "O 0.900 0.395 -2.544", "O -2.446 -1.567 -1.193", "O 0.510 -2.519 -1.483", "O -0.545 1.236 2.715", "O 2.577 -2.194 0.196", "O 2.154 -0.177 1.847", "O -2.857 -0.101 2.948", "O -1.159 -1.244 -3.800", "O -1.722 1.206 -1.829", "O -1.786 -2.164 1.429", "H 2.845 2.937 2.340", "H -0.140 3.541 -0.374", "H 1.820 -2.323 -0.444", "H 0.735 1.076 -3.210", "H -3.317 -1.152 -1.252", "H 0.640 -3.213 -2.144", "H 3.347 -2.001 -0.360", "H -0.326 1.593 3.588", "H 2.325 -0.946 1.219", "H 1.736 1.011 -1.451", "H -2.156 -2.045 0.521", "H 3.011 0.086 2.215", "H -3.537 0.389 2.461", "H -2.027 0.444 2.854", "H -0.522 -0.917 0.801", "H -0.633 -0.975 -4.566", "H 3.023 0.958 -0.488", "H -2.652 1.176 -1.555", "H -2.257 -1.496 1.980", "H -1.262 1.831 -1.185"], "saddle 1": ["O 2.017 1.532 0.786", "Zr 0.037 2.436 0.159", "O -1.733 2.737 -0.811", "O 1.069 4.056 -0.359", "O -0.446 0.349 0.774", "Zr 0.924 -2.347 -0.246", "O 2.380 -0.899 0.155", "O 1.980 -3.889 -0.919", "O 0.377 -1.186 -1.892", "O -0.514 3.037 1.986", "O 0.232 -0.572 3.161", "O 0.577 1.356 -1.769", "O -2.745 0.734 -2.320", "O 0.861 -2.754 1.794", "O -1.061 -2.993 -0.353", "O -2.634 -0.841 -0.037", "H 2.815 2.033 0.561", "H 2.194 0.545 0.537", "H 1.992 4.337 -0.396", "H -2.358 1.499 -1.816", "H 2.082 -4.133 -1.850", "H -0.489 -1.353 -2.292", "H 1.038 -0.141 3.481", "H -1.015 2.545 2.651", "H 0.202 1.716 -2.587", "H 0.537 -1.426 2.733", "H -1.329 -0.064 0.514", "H 0.499 0.333 -1.831", "H -2.735 -0.391 -0.908", "H -2.043 0.459 -2.929", "H -0.227 0.065 1.708", "H 0.244 -3.433 2.106", "H 3.230 -1.208 0.501", "H -2.461 3.197 -0.367", "H -2.136 -1.685 -0.220", "H -1.359 -3.645 0.298"], "the products' complex": ["O -1.924 1.482 -3.369", "Zr -1.801 -0.101 -2.111", "O -1.924 -1.216 -0.337", "O -3.661 -0.729 -2.614", "O -0.737 -1.480 -3.212", "Zr 0.384 0.907 2.415", "O -1.583 1.292 1.941", "O 0.808 2.626 3.394", "O 0.272 -0.147 4.133", "O -2.246 1.530 -0.571", "O 0.014 -1.071 1.303", "O 0.339 0.434 -1.545", "O 3.210 -1.319 0.171", "O 2.534 0.024 2.389", "O 1.121 1.615 0.602", "O 1.660 -1.961 -2.137", "H -2.225 2.393 -3.262", "H -2.727 -1.168 0.201", "H -4.075 -1.504 -2.208", "H -1.992 1.439 0.406", "H 1.006 3.455 2.935", "H 0.831 -0.785 4.594", "H -0.016 -1.863 1.859", "H 2.779 -0.459 1.549", "H 1.004 -0.272 -1.686", "H -0.769 -1.143 0.639", "H 0.775 -1.935 -2.602", "H 0.611 0.917 -0.692", "H 3.991 -0.945 -0.265", "H 2.580 -1.506 -0.558", "H -1.211 -2.156 -3.718", "H 2.757 -0.572 3.120", "H -2.070 1.956 2.452", "H -2.103 2.455 -0.820", "H 2.321 -1.959 -2.846", "H 2.065 1.761 0.450"]}, "run_times": ["search by a learned potential (OrbMol-v2) plus a model of solvation (36 atoms): 961 s on 32 vCPUs (AMD EPYC).", "convergence of saddles, with the descents to their ends, by B3LYP-D4 in C-PCM water, in PySCF, 2 runs (36 atoms): 1,203 to 2,015 s each on 16 vCPUs (Intel Xeon).", "relaxation of the lowest candidates by B3LYP-D4 in C-PCM water, in PySCF, 5 runs (36 atoms): 149 to 1,535 s each on 16 vCPUs (AMD EPYC, Intel Xeon).", "search by a learned potential (OrbMol-v2) plus a model of solvation, 5 runs (15 to 36 atoms): 187 to 1,018 s each on 16 vCPUs (AMD EPYC, Intel Xeon).", "vibrations by B3LYP-D4 in C-PCM water, in PySCF, 6 runs (36 atoms): 802 to 1,139 s each on 32 vCPUs (AMD EPYC, Intel Xeon).", "def2-TZVPD single points in PySCF, in four functionals in SMD water, and in ωB97M-V also in C-PCM and a vacuum, 6 runs (36 atoms): 1,515 to 2,158 s each on 8 vCPUs (AMD EPYC, Intel Xeon).", "relaxation of the lowest candidates by B3LYP-D4 in C-PCM water, in PySCF (15 atoms): 233 s on 8 vCPUs (AMD EPYC).", "vibrations by B3LYP-D4 in C-PCM water, in PySCF, 2 runs (15 to 21 atoms): 243 to 340 s each on 16 vCPUs (AMD EPYC).", "relaxation of the lowest candidates by B3LYP-D4 in C-PCM water, in PySCF, 3 runs (3 to 21 atoms): 17 to 242 s each on 4 vCPUs (AMD EPYC).", "search by a learned potential (OrbMol-v2) plus a model of solvation, 2 runs (3 to 9 atoms): 10 to 228 s each on 4 vCPUs (AMD EPYC).", "vibrations by B3LYP-D4 in C-PCM water, in PySCF, 2 runs (3 to 9 atoms): 7 to 128 s each on 4 vCPUs (AMD EPYC).", "def2-TZVPD single points in PySCF, in four functionals in SMD water, and in ωB97M-V also in C-PCM and a vacuum, 4 runs (3 to 21 atoms): 18 to 511 s each on 4 vCPUs (AMD EPYC)."]}